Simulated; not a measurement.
{"material": "amorphous SiO₂/largely crystalline HfO₂ with an oxide layer of 75% Sr and 25% Ga", "family": "dipole layers between amorphous silica and largely crystalline hafnia", "design": {"dopant": "Sr", "codopant": "Ga", "share": 25}, "added_cations_1e14_per_cm2": {"Ga": 1.81, "Sr": 5.44}, "method": "Learned potentials made this structure. NEP89 quenched the two films, and PET-MAD relaxed them, and then, with every mass set to 25 u, melted the middle of the stack at 5000 K, held it at 3200 K for 4.5 ps, cooled it to 1400 K in 9 ps and then to 100 K, and relaxed it. r²SCAN at 500 eV (PAW, Γ point, dipole correction) then relaxed it for up to 12 steps, towards 0.12 eV/Å. Atoms tagged 0 stayed where the potentials put them, and those tagged 2 moved as one body. The undoped stacks' and crystalline oxides' values were calculated beforehand in the DFT code, with the same PAW files. A threshold shift is the vacuum step of a blank, which is the same stack with a layer of HfO₂, less this stack's.", "check_against_measurements": "This method missed its check: for six elements, differences between mean shifts were 0.32 V off, where 0.25 was allowed and predicting no change gives 0.44. That supports a large change's direction, and not its size. The other quantities are unchecked. No measured shift was compared for Ga. Measured with Sr alone, in other stacks: the most negative of five caps of unknown dose (Kirsch et al., Applied Physics Letters, 2008), whose shifts were 0.25 to 0.6 V in size (Sivasubramani et al., VLSI Symposium 2007).", "limits": "There is no silicon channel, gate metal or fixed charge, and the layer was put at the interface by hand. The potentials have no explicit long-range electrostatics. PET-MAD's energies favour large dipoles more than r²SCAN's do, so it probably exaggerates differences between layers. The slab's free faces can set its gap. The melt's height is fixed by an assumed volume for each oxide, which the added thickness mostly repeats.", "note": "This is one small glass. Its step scatters from glass to glass by 0.6 to 1.2 V, depending on the layer, so only the mean of many is a prediction. A state's shares are as the DFT code divides it among the atoms, and another division would give other shares.", "zero_of_the_shifts": "The blank only adds HfO₂ to HfO₂, which should shift nothing, yet its vacuum step lies 0.26 ± 0.05 V from that of the stack with no layer, for an unknown cause. So the zero of these shifts is unsure by about that much, and those from the blank were mostly more negative than the measured ones.", "threshold_shift_of_all_cells_V": {"mean": -0.777, "standard_error": 0.074, "cells": 128, "mean_from_the_stack_with_no_layer": -0.512}, "r2SCAN": {"vacuum_step_hafnia_less_silica_eV": -1.811, "slab_gap_eV": 3.738, "highest_filled_state_shares": {"Si": 0.03, "O": 0.94, "Hf": 0.0, "Sr": 0.03, "Ga": 0.0}, "lowest_empty_state_shares": {"Si": 0.0, "O": 0.45, "Hf": 0.53, "Sr": 0.01, "Ga": 0.0}, "threshold_shift_V": -0.121, "largest_force_left_eV_per_angstrom": 0.112, "dopants": {"Ga": {"effective_coordination_number": 4.25, "oxygen_bond_angstrom": 1.861, "share_of_its_oxygens_on_Si": 0.29, "share_of_its_oxygens_on_Hf": 0.57}, "Sr": {"effective_coordination_number": 5.59, "oxygen_bond_angstrom": 2.581, "share_of_its_oxygens_on_Si": 0.67, "share_of_its_oxygens_on_Hf": 0.44}}, "Si_O_Si_bridges": 42, "oxygens_on_one_Si": 13, "O_O_bonds": 0}, "structure_from_the_learned_potentials": {"cell_angstrom": [10.5, 10.5, 29.0], "elements": "Si O O O O Si Si O O O Si O Si O O Si Si O Si Si O O O O O O O Si O O Si O O O O O O O Si O Si Si O O Si O Si O O O O Si O O O O Si O O O Si O O Si O O Si O O Si Si Si O Hf Hf O O O O O O O O Hf O Hf O O O O O Hf O Hf O Hf O O O O O Hf Hf O O Hf Hf O O O O O Hf Hf O O O O Hf Hf O O O O Hf Hf O O O O Hf Hf O O Hf Hf O Hf Hf O O O Hf O O O O Sr Ga Ga Sr Sr O Sr O O O O Sr Sr O", "tags": "00000101101101110010101010110010110000110110010101101101111000011010010022122212111111222121212112212111221211122211112212211211122222211221221111111111111111111", "positions_angstrom": [[2.89, 8.423, 5.79], [7.888, 6.806, 6.138], [8.286, 2.009, 7.117], [9.665, 8.575, 5.642], [4.387, 8.602, 5.215], [4.19, 2.197, 14.965], [6.776, 9.222, 8.672], [4.142, 3.003, 10.015], [2.071, 6.502, 11.696], [8.072, 8.752, 7.808], [9.905, 8.878, 11.158], [10.193, 5.23, 10.665], [1.938, 3.24, 6.857], [7.138, 10.499, 9.56], [8.089, 7.43, 14.249], [9.05, 6.144, 9.879], [1.843, 8.073, 8.331], [3.144, 2.26, 6.378], [6.49, 7.113, 13.83], [1.388, 6.0, 6.332], [6.532, 2.063, 10.554], [4.971, 0.527, 5.625], [4.627, 6.512, 10.871], [1.742, 9.541, 5.433], [7.516, 6.05, 10.532], [8.966, 5.626, 8.326], [9.67, 7.626, 10.104], [8.919, 6.467, 15.295], [0.643, 9.047, 7.79], [0.4, 2.81, 6.553], [0.092, 1.034, 10.165], [2.182, 4.626, 6.094], [6.057, 5.554, 13.828], [0.807, 4.931, 13.086], [7.006, 9.18, 5.38], [5.868, 2.868, 6.069], [1.496, 6.551, 7.863], [10.315, 5.756, 6.034], [3.244, 7.502, 11.102], [6.183, 8.085, 9.632], [8.16, 8.385, 6.213], [7.677, 0.7, 11.019], [7.132, 0.678, 12.572], [10.125, 0.452, 6.162], [8.85, 5.644, 6.703], [1.554, 1.786, 10.427], [0.329, 9.528, 6.252], [2.482, 8.09, 9.798], [4.987, 1.571, 8.129], [9.209, 1.494, 10.911], [3.495, 8.568, 12.239], [9.874, 1.693, 7.134], [0.398, 9.976, 10.448], [8.505, 9.624, 11.398], [2.157, 7.042, 5.355], [6.426, 7.734, 12.286], [6.236, 7.054, 10.837], [2.162, 4.164, 10.989], [0.001, 8.529, 12.606], [5.635, 9.435, 7.545], [4.702, 1.822, 6.536], [6.578, 3.609, 8.431], [3.113, 8.473, 7.407], [1.061, 5.223, 11.536], [6.94, 8.564, 18.071], [1.97, 3.516, 8.442], [2.482, 3.015, 9.89], [10.328, 1.296, 8.619], [8.047, 4.34, 6.239], [5.634, 2.521, 9.312], [7.188, 3.207, 6.961], [5.518, 9.542, 5.931], [3.389, 2.073, 21.958], [10.388, 0.602, 23.351], [1.493, 7.247, 17.228], [6.884, 2.072, 21.962], [5.134, 4.56, 23.727], [5.14, 7.001, 23.778], [5.151, 8.874, 20.152], [5.14, 9.809, 23.724], [10.093, 2.851, 18.124], [2.35, 8.834, 16.369], [8.594, 8.53, 20.134], [3.282, 9.281, 19.493], [1.058, 5.387, 18.12], [10.455, 4.269, 19.454], [10.386, 4.6, 21.77], [10.383, 7.324, 21.965], [10.394, 9.851, 21.766], [8.819, 0.378, 19.262], [1.641, 9.806, 23.722], [2.291, 0.331, 16.774], [3.386, 4.601, 21.772], [3.613, 5.168, 19.694], [10.387, 2.075, 21.964], [6.87, 4.7, 19.698], [3.149, 7.368, 18.606], [3.387, 7.321, 21.968], [8.635, 4.56, 23.726], [8.662, 5.708, 19.325], [6.891, 7.32, 21.959], [2.31, 4.182, 16.564], [8.545, 7.409, 18.302], [10.325, 8.277, 18.126], [1.641, 1.748, 23.774], [3.39, 0.602, 23.349], [4.756, 2.297, 18.151], [8.633, 7.004, 23.785], [0.49, 0.505, 15.99], [3.434, 0.76, 15.076], [8.552, 3.304, 20.141], [3.393, 9.846, 21.767], [6.887, 5.854, 23.354], [8.635, 3.19, 22.253], [4.972, 3.476, 20.075], [1.528, 0.0, 18.737], [1.535, 8.512, 20.252], [2.597, 6.118, 15.976], [6.886, 0.604, 23.353], [8.636, 8.44, 22.25], [5.421, 6.039, 19.529], [1.634, 4.556, 23.726], [8.641, 9.813, 23.718], [6.716, 3.556, 18.097], [8.178, 2.092, 18.381], [1.636, 8.437, 22.25], [3.905, 4.423, 17.913], [1.757, 3.776, 20.129], [3.3, 3.573, 14.897], [5.135, 1.753, 23.78], [5.136, 3.192, 22.252], [5.14, 8.438, 22.251], [1.631, 6.999, 23.78], [6.887, 9.85, 21.769], [10.382, 5.852, 23.356], [6.898, 9.819, 19.613], [5.044, 2.237, 13.601], [1.638, 3.19, 22.25], [3.384, 5.852, 23.358], [5.579, 8.086, 14.738], [8.635, 1.753, 23.78], [6.888, 4.598, 21.771], [10.455, 9.708, 19.622], [10.405, 7.038, 15.663], [4.018, 0.187, 18.226], [9.53, 2.26, 14.114], [6.353, 1.123, 18.922], [7.171, 3.123, 14.629], [10.058, 2.04, 16.022], [10.266, 3.916, 14.112], [1.748, 7.704, 13.954], [5.051, 10.101, 13.262], [0.591, 3.59, 15.75], [5.098, 7.079, 16.889], [8.881, 4.973, 14.669], [5.271, 2.313, 16.212], [7.982, 6.447, 16.643], [8.287, 1.716, 16.441], [9.044, 10.219, 13.794], [4.351, 4.298, 12.537], [2.783, 2.29, 17.332]]}, "structure_after_r2SCAN": {"cell_angstrom": [10.5, 10.5, 29.0], "elements": "Si O O O O Si Si O O O Si O Si O O Si Si O Si Si O O O O O O O Si O O Si O O O O O O O Si O Si Si O O Si O Si O O O O Si O O O O Si O O O Si O O Si O O Si O O Si Si Si O Hf Hf O O O O O O O O Hf O Hf O O O O O Hf O Hf O Hf O O O O O Hf Hf O O Hf Hf O O O O O Hf Hf O O O O Hf Hf O O O O Hf Hf O O O O Hf Hf O O Hf Hf O Hf Hf O O O Hf O O O O Sr Ga Ga Sr Sr O Sr O O O O Sr Sr O", "tags": "00000101101101110010101010110010110000110110010101101101111000011010010022122212111111222121212112212111221211122211112212211211122222211221221111111111111111111", "positions_angstrom": [[2.89, 8.423, 5.79], [7.888, 6.806, 6.138], [8.286, 2.009, 7.117], [9.665, 8.575, 5.642], [4.387, 8.602, 5.215], [3.835, 1.965, 14.799], [6.776, 9.222, 8.672], [4.11, 2.981, 10.017], [1.958, 6.403, 11.628], [8.072, 8.752, 7.808], [9.787, 8.846, 11.178], [10.065, 5.18, 10.678], [1.938, 3.24, 6.857], [7.119, 10.49, 9.575], [7.817, 7.319, 14.204], [8.949, 6.111, 9.883], [1.843, 8.073, 8.331], [3.144, 2.26, 6.378], [6.223, 7.042, 13.763], [1.388, 6.0, 6.332], [6.514, 2.062, 10.553], [4.971, 0.527, 5.625], [4.522, 6.452, 10.766], [1.742, 9.541, 5.433], [7.406, 5.984, 10.502], [8.966, 5.626, 8.326], [9.524, 7.603, 10.13], [8.661, 6.241, 15.112], [0.643, 9.047, 7.79], [0.4, 2.81, 6.553], [0.056, 0.988, 10.16], [2.182, 4.626, 6.094], [5.738, 5.505, 13.738], [0.726, 4.796, 13.065], [7.006, 9.18, 5.38], [5.868, 2.868, 6.069], [1.496, 6.551, 7.863], [10.315, 5.756, 6.034], [3.15, 7.406, 11.072], [6.158, 8.068, 9.604], [8.16, 8.385, 6.213], [7.643, 0.704, 11.037], [7.056, 0.716, 12.59], [10.125, 0.452, 6.162], [8.85, 5.644, 6.703], [1.564, 1.68, 10.395], [0.329, 9.528, 6.252], [2.424, 8.103, 9.811], [4.987, 1.571, 8.129], [9.176, 1.482, 10.892], [3.384, 8.416, 12.254], [9.874, 1.693, 7.134], [0.295, 9.922, 10.458], [8.41, 9.627, 11.45], [2.157, 7.042, 5.355], [6.258, 7.687, 12.228], [6.128, 6.998, 10.774], [2.039, 4.065, 10.963], [-0.135, 8.45, 12.617], [5.635, 9.435, 7.545], [4.702, 1.822, 6.536], [6.578, 3.609, 8.431], [3.113, 8.473, 7.407], [0.944, 5.125, 11.514], [6.515, 8.254, 17.908], [1.97, 3.516, 8.442], [2.451, 2.948, 9.87], [10.328, 1.296, 8.619], [8.047, 4.34, 6.239], [5.623, 2.528, 9.31], [7.188, 3.207, 6.961], [5.518, 9.542, 5.931], [2.928, 1.793, 21.788], [9.927, 0.323, 23.181], [1.08, 7.0, 17.094], [6.423, 1.793, 21.792], [4.672, 4.28, 23.558], [4.678, 6.722, 23.609], [4.702, 8.626, 19.983], [4.679, 9.53, 23.554], [9.65, 2.618, 17.932], [1.984, 8.609, 16.29], [8.153, 8.264, 19.971], [2.833, 9.034, 19.344], [0.691, 5.162, 18.035], [10.02, 4.003, 19.29], [9.924, 4.321, 21.601], [9.922, 7.044, 21.796], [9.933, 9.572, 21.597], [8.377, 0.099, 19.052], [1.18, 9.527, 23.552], [1.908, 0.123, 16.625], [2.925, 4.322, 21.602], [3.174, 4.931, 19.535], [9.925, 1.796, 21.795], [6.426, 4.41, 19.544], [2.737, 7.105, 18.494], [2.926, 7.042, 21.798], [8.173, 4.28, 23.556], [8.216, 5.434, 19.21], [6.43, 7.04, 21.79], [1.989, 3.974, 16.396], [8.123, 7.116, 18.166], [9.883, 8.014, 17.946], [1.18, 1.469, 23.604], [2.928, 0.323, 23.179], [4.36, 2.049, 17.986], [8.172, 6.725, 23.616], [0.105, 0.34, 15.863], [3.044, 0.546, 14.906], [8.101, 3.001, 19.958], [2.932, 9.567, 21.597], [6.426, 5.574, 23.185], [8.174, 2.91, 22.083], [4.536, 3.193, 19.922], [1.089, -0.236, 18.588], [1.076, 8.247, 20.08], [2.3, 5.918, 15.878], [6.425, 0.325, 23.184], [8.175, 8.16, 22.08], [4.985, 5.764, 19.425], [1.173, 4.277, 23.557], [8.18, 9.533, 23.549], [6.275, 3.277, 17.94], [7.732, 1.815, 18.172], [1.175, 8.158, 22.08], [3.527, 4.18, 17.777], [1.29, 3.455, 19.975], [2.952, 3.351, 14.746], [4.673, 1.474, 23.611], [4.675, 2.913, 22.083], [4.679, 8.158, 22.082], [1.169, 6.719, 23.61], [6.426, 9.57, 21.6], [9.921, 5.573, 23.186], [6.463, 9.532, 19.438], [4.688, 2.039, 13.432], [1.176, 2.911, 22.081], [2.923, 5.572, 23.188], [5.306, 8.017, 14.658], [8.174, 1.473, 23.61], [6.427, 4.318, 21.602], [10.02, 9.449, 19.44], [10.156, 6.784, 15.476], [3.579, -0.06, 18.073], [9.354, 2.102, 13.987], [5.931, 0.828, 18.72], [6.946, 2.784, 14.253], [9.718, 1.924, 15.931], [10.046, 3.772, 13.955], [1.632, 7.601, 13.899], [4.92, 10.006, 13.122], [0.207, 3.506, 15.682], [4.638, 6.937, 16.739], [8.596, 4.823, 14.332], [4.898, 2.053, 16.05], [7.787, 6.118, 16.488], [7.921, 1.495, 16.221], [8.898, 10.051, 13.883], [4.066, 4.231, 12.543], [2.395, 2.068, 17.174]]}, "run_times": ["melt and quench of 2 cells with the learned potential PET-MAD, 64 runs (161 atoms): 2,079 to 7,228 s each on 4 vCPUs (AMD EPYC, Intel Xeon).", "r²SCAN relaxation, 128 runs (161 atoms): 100 to 903 s each on 16 vCPUs (AMD EPYC, Intel Xeon).", "HSE06 single point, 4 runs (161 atoms): 386 to 603 s each on 16 vCPUs (AMD EPYC)."]}